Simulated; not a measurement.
{"formula": "Ba2Cu3RhF12", "space_group": "R-3m", "property": "electric field gradients and quadrupole couplings", "method": {"name": "r²SCAN+U (U = 3 eV on Cu)", "program": "dft", "known_error": "In our tests on 74 crystals, none a known magnet or with a U, 83 quadrupole couplings lay typically 10% from the measured ones, but small ones can be far off, and in four salts with nearly degenerate d orbitals Fe's Mössbauer splittings were mostly 1.6 to 3 times too large."}, "notes": ["The gradients are for atoms at rest. Vzz is the tensor's principal value of largest size. A coupling is the size of eQVzz/h, for the isotope's tabulated quadrupole moment Q (Stone, IAEA, INDC(NDS)-0833, 2021). A site's number counts its element's sites in the structure's order.", "The gradients are those of the magnetic state, whose order, uneven filling of the orbitals or slight distortion can give a site a gradient or an asymmetry that the structure's symmetry forbids. Where it makes a site's atoms differ, the largest is given. An NQR line leaves out the hyperfine field of that order, which would split it.", "The remaining notes are on the crystal's structure and ground state.", "r²SCAN+U can choose the wrong magnetic order, or give one to a crystal that really has none."], "caution": "Some of these results are doubtful; see the notes after them.", "values": {"sites": {"Ba": {"Vzz_1e21_V_per_m2": -3.36, "asymmetry": 0.0, "isotope": "137Ba", "quadrupole_coupling_size_MHz": 19.2, "highest_NQR_line_MHz": 9.59}, "Cu": {"Vzz_1e21_V_per_m2": 1.56, "asymmetry": 0.78, "Vzz_axis": "along c", "isotope": "63Cu", "quadrupole_coupling_size_MHz": 8.28, "highest_NQR_line_MHz": 4.54}, "Rh": {"Vzz_1e21_V_per_m2": -3.49, "asymmetry": 0.0}, "F1": {"Vzz_1e21_V_per_m2": -11.5, "asymmetry": 0.26}, "F2": {"Vzz_1e21_V_per_m2": 12.4, "asymmetry": 0.11}}}, "structure": {"cell": {"a": 5.849, "c": 26.5}, "sites": [["Ba", "6c", 0, 0, 0.3835], ["Cu", "9d", 0.5, 0, 0.5], ["Rh", "3a", 0, 0, 0], ["F", "18h", 0.1578, 0.8422, 0.2045], ["F", "18h", 0.1658, 0.8342, 0.9608]], "relaxed_in": "r²SCAN+U (U = 3 eV on Cu)", "starting_structure": "a calculated one from the Alexandria database"}, "ground_state": {"method": "r²SCAN+U", "program": "dft", "energy_above_hull_meV_per_atom": 135, "magnetic_order": "ferromagnetic", "kind_of_order_is_decided_in_this_method": false}, "notes_on_the_results": {"notes": ["By Löwdin's projections, Cu's d orbitals hold 9.41 electrons, and dxy + dx²−y² − (dxz + dyz)/2 − dz² is −0.03, with z along the axis of Vzz. These counts move charge from anions to cations, so they compare only between sites with like neighbours, and to about 0.03 electron. A positive imbalance makes Vzz more positive, but uneven p orbitals, which aren't counted, often outweigh it.", "At Ba, Rh, F1 and F2, a coarser mesh of k-points may change the gradient by up to a quarter, or by 0.04 × 10²¹ V/m² where it is small.", "The remaining notes are on the crystal's structure and ground state.", "The magnetic order is undecided, since the lowest states are too close to rank with confidence.", "The electrons with a U may settle in several states, and this is the lowest that a search found in this cell.", "The ground state's Fermi level lies less than 0.1 eV above a gap of about 0.8 eV, with 1 electron between them for every 18 atoms, and about 0.4 eV below a gap of about 1.5 eV, with 2 holes between them for every 18 atoms.", "The crystal comes out as a metal with its U, which suits insulators: a U favours moments, and an order of charges or orbitals that would open a gap can be missed."]}, "run_times": {"this_property": ["r²SCAN+U single point with electric field gradients, 2 runs (18 atoms, spin-polarised): 40 s (392 k-points) and 79 s (864 k-points) on 16 vCPUs (AMD EPYC).", "r²SCAN+U single point (18 atoms, 392 k-points, spin-polarised): 39 s on 16 vCPUs (AMD EPYC).", "Together these used 42 vCPU-minutes."]}}